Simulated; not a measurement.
{"formula": "NaLi2Sb", "space_group": "Fm-3m", "property": "phonon spectrum", "method": {"name": "harmonic phonons by finite displacements in r²SCAN", "program": "The DFT code for the forces and phonopy 4.13 for the interpolation, with our own scripts for the force constants and sums", "known_error": "In our tests of r²SCAN on insulators without moments, the highest optical frequency at Γ, without any longitudinal shift, was typically 1.3% from the measured one (91 crystals) and the entropy at 298 K 1.2% (62), with nine in ten within about 6 and 4%, but one soft polar mode was 30% too low."}, "notes": ["The force constants are from frozen waves at 11 distinct wavevectors, on a superlattice that is at least 23 Å across.", "The LO–TO splitting is from Born charges and ε∞ found by perturbation theory with r²SCAN.", "The optical frequencies at Γ are without the shift of the longitudinal modes.", "The sums over the modes are given whether or not the crystal survives to each temperature, and leave out anharmonicity and thermal expansion.", "An instability between the calculated wavevectors could be missed, as could a weak one to a uniform strain.", "The Debye temperature is that of a Debye spectrum with the same mean frequency, and can lie far from the usual one, which rests on the sound waves.", "The dispersion's lines are in the reciprocal axes of the conventional cell, and run from Γ up to the wave that doubles the primitive cell. A point with * is interpolated, which is least sure for the lowest branches, and can make a real mode imaginary. At ζ = 0 the longitudinal modes have their shift for that direction.", "The values leave out spin–orbit coupling.", "The remaining notes are on the crystal's structure and ground state.", "With spin–orbit coupling a gap in r²SCAN is usually too narrow, so it needn't be nearer the real one than the gap without."], "caution": "The crystal's structure or ground state is in some doubt; see the notes after the results.", "structure": {"cell": {"a": 6.809}, "sites": [["Na", "4a", 0, 0, 0], ["Li", "8c", 0.25, 0.25, 0.25], ["Sb", "4b", 0.5, 0.5, 0.5]], "relaxed_in": "r²SCAN", "starting_structure": "a calculated one from the Materials Project"}, "values": {"has_imaginary_modes": false, "highest_frequency_cm-1": 365, "optical_frequencies_at_gamma_cm-1": [138, 138, 138, 285, 285, 285, 300, 300, 300], "highest_longitudinal_frequency_at_gamma_cm-1": 310, "frequencies_at_zone_boundary_cm-1": {"L": [75, 75, 111, 111, 112, 131, 279, 280, 280, 307, 307, 355], "X": [89, 89, 104, 104, 109, 152, 264, 264, 269, 310, 310, 365]}, "dispersion_cm-1": {"(ζ, 0, 0)": {"ζ = 0": [0, 0, 0, 138, 138, 178, 285, 285, 300, 300, 300, 310], "ζ = 1/4*": [37, 37, 47, 130, 130, 175, 282, 282, 294, 304, 304, 316], "ζ = 1/2": [68, 68, 85, 118, 118, 163, 274, 274, 285, 305, 305, 336], "ζ = 3/4*": [87, 87, 105, 106, 106, 153, 268, 268, 274, 308, 308, 355], "ζ = 1": [89, 89, 104, 104, 109, 152, 264, 264, 269, 310, 310, 365]}, "(ζ, ζ, 0)": {"ζ = 0": [0, 0, 0, 138, 138, 178, 285, 285, 300, 300, 300, 310], "ζ = 1/4": [37, 53, 71, 128, 133, 155, 279, 291, 294, 296, 302, 324], "ζ = 1/2": [66, 92, 104, 119, 121, 127, 269, 276, 290, 298, 307, 342], "ζ = 3/4": [84, 102, 106, 109, 112, 137, 267, 267, 280, 298, 311, 353], "ζ = 1": [89, 89, 104, 104, 109, 152, 264, 264, 269, 310, 310, 365]}, "(ζ, ζ, ζ)": {"ζ = 0": [0, 0, 0, 138, 138, 178, 285, 285, 300, 300, 300, 310], "ζ = 1/8*": [27, 27, 48, 135, 135, 168, 286, 286, 299, 299, 299, 314], "ζ = 1/4*": [50, 50, 88, 127, 127, 146, 286, 286, 288, 299, 299, 332], "ζ = 3/8*": [67, 67, 108, 118, 118, 134, 280, 282, 282, 305, 305, 349], "ζ = 1/2": [75, 75, 111, 111, 112, 131, 279, 280, 280, 307, 307, 355]}}, "density_of_states": {"bin_width_cm-1": 20, "percent_of_modes": [0, 1, 2, 6, 10, 19, 9, 3, 0, 0, 0, 0, 0, 16, 12, 14, 1, 6, 0]}, "mean_frequency_cm-1": 201, "mean_frequency_by_element_cm-1": {"Na": 144, "Li": 284, "Sb": 93}, "debye_temperature_of_the_mean_frequency_K": 385, "widest_gap_cm-1": 85, "branch_groups": [{"branches": 6, "range_cm-1": [0, 178], "kinetic_energy_percent": {"Sb": 49, "Na": 44}}, {"branches": 6, "range_cm-1": [263, 365], "kinetic_energy_percent": {"Li": 93}}], "zero_point_energy_meV_per_atom": 37.4, "vibrational_free_energy_meV_per_atom": {"50 K": 37, "100 K": 34, "200 K": 17, "298 K": -10, "600 K": -135, "1000 K": -358}, "vibrational_entropy_J_per_K_mol_atoms": {"50 K": 3.1, "100 K": 9.9, "200 K": 21.9, "298 K": 30.6, "600 K": 47.2, "1000 K": 59.7}, "isochoric_heat_capacity_J_per_K_mol_atoms": {"50 K": 6.5, "100 K": 13.6, "200 K": 20.5, "298 K": 22.7, "600 K": 24.4, "1000 K": 24.7}, "isochoric_specific_heat_at_298_K_J_per_g_K": 0.573, "mean_on_site_force_constant_N_per_m": {"Na": 34, "Li": 34, "Sb": 68}, "rms_displacement_along_one_axis_at_298_K_Å": {"Na": 0.152, "Li": 0.145, "Sb": 0.099}, "rms_displacement_along_one_axis_at_0_K_Å": {"Na": 0.077, "Li": 0.097, "Sb": 0.041}}, "ground_state": {"method": "r²SCAN", "program": "dft", "energy_above_hull_meV_per_atom": 0, "magnetic_order": "none"}, "notes_on_the_results": {"notes": ["The zone's boundary is listed only where a wave doubles the cell. The softest mode there has 98% of its kinetic energy on Sb, and moves the atoms mostly across the wavevector. Sb moves furthest.", "The remaining notes are on the crystal's structure and ground state.", "Without spin–orbit coupling, a narrow gap in r²SCAN of a compound of Sb, Te, Hg or Tl can be too wide as well as too narrow."]}, "run_times": {"this_property": ["r²SCAN single point, 3 runs (4 atoms, 8×8×8 k-mesh): 6 to 14 s each on 4 vCPUs (AMD EPYC), summing to 34 s.", "r²SCAN single point, 24 runs: from 5 s (8 atoms, 256 k-points) to 34 s (32 atoms, 64 k-points) on 16 vCPUs (AMD EPYC), summing to 8.5 min.", "r²SCAN DFPT permittivity and Born charges with their ground state (4 atoms, 6×6×6 k-mesh, further k-points of its own for the field's response): 13 s on 4 vCPUs (AMD EPYC).", "phonopy, phonon spectrum and thermal properties from given force constants (4 atoms): 3 s on 4 vCPUs (AMD EPYC).", "phonopy, phonon density of states from given force constants (4 atoms): 6 s on 4 vCPUs (AMD EPYC).", "phonopy, phonon dispersion from given force constants (4 atoms): 2 s on 4 vCPUs (AMD EPYC).", "Together these used 2.3 vCPU-hours."]}}